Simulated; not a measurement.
{"formula": "Ba2Pt3O8", "space_group": "C2/m", "property": "Seebeck coefficient against doping and temperature", "of": {"carriers": "holes"}, "method": {"name": "Boltzmann equation at a constant relaxation time, on r²SCAN's bands with spin–orbit coupling", "program": "The DFT code and BoltzTraP2 26.3.1", "known_error": "In our only tests with gaps over 1 eV in r²SCAN, on three oxides and TiCoSb, whose gaps reach 2.2 eV, it fell short of all 14 measured coefficients, typically by a third."}, "notes": ["BoltzTraP2 interpolated the bands from 143 k-points that symmetry leaves distinct, and misses further points near the edges by about 1 meV.", "Each mass is that of one parabolic band with as many holes and the same conductivity or Seebeck coefficient. Those are of the holes alone, and count the undoped crystal's own among them.", "The values without an axis are for grains of all orientations side by side. In so low a symmetry the axes are the conductivity's principal ones, which are found anew at each doping and temperature.", "While one sign of carrier conducts, the coefficient depends on how the relaxation time changes with energy, and not on its length. The second set of values has scattering in proportion to the density of states, which in doped crystals missed measurements by more, nearly always falling short, and sometimes had the wrong sign.", "The highest power factor is sought among the dopings of 10¹⁷ to 10²¹ per cm³ that give the coefficient the carriers' own sign, and leave the Fermi level within 0.5 eV of the gap.", "Doping only moves the Fermi level in the static crystal's bands, which is crude at 10²¹ per cm³. Phonon drag and polarons are left out, and whether the crystal can be so doped or so heated isn't calculated.", "The remaining notes are on the crystal's structure and ground state.", "In our tests on compounds of Rh, Ir, Pd, Pt or Au with oxygen or a halogen, the gap in r²SCAN was typically 30 to 50% narrower than HSE06's, which may itself be too wide."], "caution": "Some of these results are doubtful; see the notes after them.", "structure": {"cell": {"a": 12.284, "b": 6.353, "c": 5.442, "beta": 109.95}, "sites": [["Ba", "4i", 0.2812, 0, 0.8282], ["Pt", "2a", 0, 0, 0], ["Pt", "4h", 0, 0.2519, 0.5], ["O", "4i", 0.0845, 0, 0.3973], ["O", "4i", 0.4086, 0, 0.5499], ["O", "8j", 0.0927, 0.2213, 0.8863]], "relaxed_in": "r²SCAN", "starting_structure": "a calculated one from the Alexandria database"}, "values": {"net_doping_per_cm3": [1e+18, 1e+19, 1e+20, 1e+21], "seebeck_coefficient_microvolt_per_K": {"300 K": [628, 430, 235, 73], "600 K": [703, 504, 307, 119], "900 K": [618, 538, 341, 144]}, "seebeck_coefficient_with_scattering_by_density_of_states_microvolt_per_K": {"300 K": [588, 391, 199, 46], "600 K": [662, 464, 267, 80], "900 K": [644, 500, 302, 106]}, "seebeck_coefficient_by_axis_microvolt_per_K": {"best conducting": {"300 K": [621, 423, 228, 69], "600 K": [697, 498, 301, 115], "900 K": [668, 533, 336, 140]}, "second": {"300 K": [632, 434, 240, 79], "600 K": [711, 512, 315, 127], "900 K": [553, 545, 350, 153]}, "third": {"300 K": [642, 444, 247, 76], "600 K": [710, 511, 313, 120], "900 K": [579, 540, 343, 144]}}, "conductivity_over_relaxation_time_1e18_per_ohm_m_s": {"300 K": [0.011, 0.11, 1.1, 11], "600 K": [0.011, 0.11, 1.1, 9.6], "900 K": [0.011, 0.09, 0.89, 7.8]}, "conductivity_over_relaxation_time_by_axis_1e18_per_ohm_m_s": {"best conducting": {"300 K": [0.02, 0.2, 1.9, 17], "600 K": [0.017, 0.17, 1.7, 15], "900 K": [0.018, 0.14, 1.4, 12]}, "second": {"300 K": [0.0075, 0.075, 0.76, 7.7], "600 K": [0.0074, 0.074, 0.74, 7.1], "900 K": [0.0086, 0.065, 0.65, 5.9]}, "third": {"300 K": [0.0069, 0.069, 0.71, 7.6], "600 K": [0.007, 0.07, 0.7, 6.7], "900 K": [0.0079, 0.061, 0.6, 5.4]}}, "undoped_seebeck_coefficient_microvolt_per_K": {"600 K": 378, "900 K": 303}, "undoped_seebeck_coefficient_with_scattering_by_density_of_states_microvolt_per_K": {"600 K": 772, "900 K": 535}, "undoped_seebeck_coefficient_by_axis_microvolt_per_K": {"best conducting": {"600 K": 692, "900 K": 477}, "second": {"600 K": -15, "900 K": 88}, "third": {"600 K": 304, "900 K": 245}}, "undoped_conductivity_over_relaxation_time_1e18_per_ohm_m_s": {"600 K": 8.2e-05, "900 K": 0.006}, "undoped_conductivity_over_relaxation_time_by_axis_1e18_per_ohm_m_s": {"best conducting": {"600 K": 0.00011, "900 K": 0.0082}, "second": {"600 K": 7.7e-05, "900 K": 0.0054}, "third": {"600 K": 5.9e-05, "900 K": 0.0045}}, "undoped_carriers_of_each_sign_per_cm3": {"600 K": 5200000000000000.0, "900 K": 4.7e+17}, "fermi_level_below_the_valence_band_top_eV": {"300 K": [-0.13, -0.07, 0.0, 0.12], "600 K": [-0.3, -0.18, -0.06, 0.1], "900 K": [-0.49, -0.33, -0.15, 0.07]}, "conductivity_mass_in_electron_masses": {"300 K": [2.5, 2.5, 2.5, 2.6], "600 K": [2.7, 2.7, 2.7, 2.9], "900 K": [3.1, 3.1, 3.2, 3.6]}, "seebeck_mass_in_electron_masses": {"300 K": [2.8, 2.8, 2.8, 2.5], "600 K": [2.5, 2.5, 2.5, 2.2], "900 K": [2.2, 2.2, 2.2, 1.9]}, "highest_power_factor_over_relaxation_time_1e10_W_per_m_K2_s": {"300 K": 7.5, "600 K": 15, "900 K": 18}, "doping_at_that_power_factor_per_cm3": {"300 K": 3e+20, "600 K": 5e+20, "900 K": 6e+20}, "seebeck_coefficient_at_that_power_factor_microvolt_per_K": {"300 K": 145, "600 K": 170, "900 K": 187}, "gap_of_these_bands_eV": 1.21}, "ground_state": {"method": "r²SCAN", "program": "dft", "energy_above_hull_meV_per_atom": 36, "magnetic_order": "none"}, "notes_on_the_results": {"notes": ["The undoped crystal's own electrons and holes change the coefficient by 10 μV/K or more up to 10¹⁸ per cm³ at 900 K, and the second set's often at heavier doping and lower temperature too. Those values hang on the gap, and on giving electrons and holes the same relaxation time. r²SCAN usually makes a gap too narrow. HSE06 gives these bands a gap of 2.56 eV.", "The bands have a gap of 1.21 eV, against a gap of 1.15 eV without spin–orbit coupling.", "Within 0.3 eV of their top, the valence bands have maxima at the zone-boundary point k = (0, 0, 0.5) (one valley). Here k is in the reciprocal axes of the conventional cell. Valleys with a barrier of under 15 meV between them count as one.", "The undoped values hang on the gap, and the coefficient above all on the assumption that electrons and holes have the same relaxation time. At 600 K they hold only for a perfect crystal, since a real one's defects can outnumber so few carriers. At 600 K the coefficient can be tens of μV/K off, since the sums count no state over 18 kT from the Fermi level. At 300 K the gap is too wide for the sums to give them.", "The remaining notes are on the crystal's structure and ground state.", "Learned potentials relaxed some other structures of this formula and put them higher, and DFT didn't calculate them, so one may still be lower."]}, "run_times": {"this_property": ["r²SCAN+SOC single point with band energies, 2 runs (13 atoms, 48 k-points): 30 s (bands at 59 k-points) and 49 s (bands at 120 k-points) on 16 vCPUs (Intel Xeon).", "BoltzTraP2, band interpolation and Boltzmann transport (13 atoms, 9 bands, 143 irreducible k-points): 4 s on 4 vCPUs (AMD EPYC).", "BoltzTraP2, band interpolation and search for valleys (13 atoms, 9 bands, 143 irreducible k-points): 2 s on 4 vCPUs (AMD EPYC).", "Together these used 21 vCPU-minutes."]}}